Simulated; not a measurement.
{"formula": "Sr2CoTaO6", "space_group": "Fm-3m", "property": "Seebeck coefficient against doping and temperature", "of": {"carriers": "holes"}, "method": {"name": "Boltzmann equation at a constant relaxation time, on r²SCAN+U's bands with spin–orbit coupling", "program": "The DFT code and BoltzTraP2 26.3.1", "known_error": "In our only tests with gaps over 1 eV in r²SCAN, on three oxides and TiCoSb, whose gaps reach 2.2 eV, it fell short of all 14 measured coefficients, typically by a third."}, "notes": ["BoltzTraP2 interpolated the bands from 184 k-points that symmetry leaves distinct, and misses further points near the edges by about 1 meV.", "Each mass is that of one parabolic band with as many holes and the same conductivity or Seebeck coefficient.", "While one sign of carrier conducts, the coefficient depends on how the relaxation time changes with energy, and not on its length. The second set of values has scattering in proportion to the density of states, which in doped crystals missed measurements by more, nearly always falling short, and sometimes had the wrong sign.", "Doping only moves the Fermi level in the static crystal's bands, which is crude at 10²¹ per cm³. Phonon drag and polarons are left out, and whether the crystal can be so doped or so heated isn't calculated.", "The remaining notes are on the crystal's structure and ground state.", "In a compound of low-spin Fe, Co or Ni without moments, the gap in r²SCAN+U can be too wide as well as too narrow."], "caution": "Some of these results are doubtful; see the notes after them.", "structure": {"cell": {"a": 7.773}, "sites": [["Sr", "8c", 0.25, 0.25, 0.25], ["Co", "4a", 0, 0, 0], ["Ta", "4b", 0.5, 0.5, 0.5], ["O", "24e", 0.2464, 0, 0]], "relaxed_in": "r²SCAN+U (U = 2.3 eV on Co)", "starting_structure": "a calculated one from the Open Quantum Materials Database"}, "values": {"net_doping_per_cm3": [1e+18, 1e+19, 1e+20, 1e+21], "seebeck_coefficient_microvolt_per_K": {"300 K": [819, 621, 424, 235], "600 K": [902, 704, 506, 309], "900 K": [931, 733, 534, 336]}, "seebeck_coefficient_with_scattering_by_density_of_states_microvolt_per_K": {"300 K": [752, 554, 359, 188], "600 K": [867, 668, 471, 278], "900 K": [912, 714, 516, 319]}, "conductivity_over_relaxation_time_1e18_per_ohm_m_s": {"300 K": [0.0063, 0.063, 0.63, 6.2], "600 K": [0.0066, 0.066, 0.66, 6.7], "900 K": [0.0066, 0.066, 0.66, 6.6]}, "fermi_level_below_the_valence_band_top_eV": {"300 K": [-0.17, -0.11, -0.05, 0.01], "600 K": [-0.41, -0.29, -0.17, -0.04], "900 K": [-0.66, -0.48, -0.3, -0.12]}, "conductivity_mass_in_electron_masses": {"300 K": [4.5, 4.5, 4.5, 4.5], "600 K": [4.3, 4.3, 4.3, 4.2], "900 K": [4.3, 4.3, 4.3, 4.3]}, "seebeck_mass_in_electron_masses": {"300 K": [12, 12, 13, 13], "600 K": [12, 12, 12, 12], "900 K": [9.8, 9.9, 9.9, 9.7]}, "highest_power_factor_over_relaxation_time_1e10_W_per_m_K2_s": {"300 K": 34, "600 K": 64, "900 K": 74}, "doping_at_that_power_factor_per_cm3": {"300 K": 1e+21, "600 K": 1e+21, "900 K": 1e+21}, "seebeck_coefficient_at_that_power_factor_microvolt_per_K": {"300 K": 235, "600 K": 309, "900 K": 336}, "gap_of_these_bands_eV": 2.57}, "ground_state": {"method": "r²SCAN+U", "program": "dft", "energy_above_hull_meV_per_atom": 0, "magnetic_order": "none"}, "notes_on_the_results": {"notes": ["The bands have a gap of 2.57 eV, against a gap of 2.60 eV without spin–orbit coupling.", "Within 0.3 eV of their top, the valence bands have maxima at X (3 valleys), at X (3 valleys, 0.06 eV lower), at Γ (one valley, shared by 2 bands, 0.08 eV lower) and at Γ (one valley, 0.10 eV lower). Valleys with a barrier of under 15 meV between them count as one.", "The highest power factor is sought among the dopings of 10¹⁷ to 10²¹ per cm³ that give the coefficient the carriers' own sign, and leave the Fermi level within 0.5 eV of the gap. At 300, 600 and 900 K it is still rising at one of those limits."]}, "run_times": {"this_property": ["r²SCAN+U+SOC single point with band energies (10 atoms, 5×5×5 k-mesh, bands at 20 k-points): 12 s on 4 vCPUs (AMD EPYC).", "r²SCAN+U+SOC single point with band energies, 2 runs (10 atoms, 5×5×5 k-mesh): 12 s (bands at 96 k-points) and 13 s (bands at 100 k-points) on 16 vCPUs (AMD EPYC).", "BoltzTraP2, band interpolation and Boltzmann transport (10 atoms, 11 bands, 184 irreducible k-points): 11 s on 4 vCPUs (AMD EPYC).", "BoltzTraP2, band interpolation and search for valleys (10 atoms, 11 bands, 184 irreducible k-points): 4 s on 4 vCPUs (AMD EPYC).", "Together these used 8.5 vCPU-minutes."]}}